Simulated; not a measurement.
{"property": "formation energy and charge levels of a defect in a 2D semiconductor or insulator", "host": "monolayer phosphorene (black phosphorus)", "formula": "P", "defect": "an adatom of H", "symbol": "H_ad", "series": ["Adatoms on monolayer phosphorene, with what is put in changing", "Monolayers with H as an adatom, with the host changing"], "method": "Plane-wave PAW DFT in our DFT code, on a free-standing monolayer that repeats only in its plane, with no symmetry and no vibrations. r²SCAN+rVV10 made 96 rough relaxations in a cell of 48 sites at one k-point, from different sites, remade bonds, random moves and net spins, and from the lowest neutral shapes among 120 relaxations in the learned potential PET-MAD and in another. r²SCAN+rVV10 relaxed the lowest few at each charge in the main cell of 144 sites at Γ, and HSE06, which has no dispersion here, relaxed the lowest few of those, and each charge's shape at the next. r²SCAN+rVV10 also tried HSE06's lowest. rev-vdW-DF2 relaxed only r²SCAN+rVV10's lowest, or failing that HSE06's. Each of these three functionals has its own lattice, which is held. Forces were brought under 0.025 eV/Å. The charges from −2 to +2 were tried. The screened hybrid is a single point on HSE06's structure. It is r²SCAN with a share of exact exchange that follows the sheet's calculated screening, from 7% at short range to 100% at long range. Spin–orbit coupling is only in the values that name it, which are single points with any moment along the normal. Each listed charge's lowest state in the main cell was tested by our DFT code's search for lower electronic states. A charged cell is corrected to a lone defect by our own form of the dielectric-slab correction (after Komsa and others, Phys. Rev. X 4, 031044), with r²SCAN+rVV10's static polarisabilities and the far atoms' potentials.", "lab_check_and_known_error": "This kind missed its lab check for levels, sites and ionisation energies, and passed it for the type of doping. The levels were measured by tunnelling in Mo and W dichalcogenides on substrates, while these sheets are free, and are themselves uncertain by 0.1 to 0.35 eV. With spin–orbit shifts added, HSE06's one-electron levels missed 21 measured depths by 0.30 eV on average (14% of the gap, against a mark of 10%), mostly by being shallower, and ordered 87% of clearly different pairs rightly. Its charge transition levels missed 12 by 0.29 eV (15%), the screened hybrid's by 0.27 (14%), and both ordered only 55% rightly. HSE06 had the measured type of doping in 24 of 26 cases, and the site, shape or spin in 10 of 14, some of them measured on thicker crystals, and two hosts' ionisation energies missed by 3% on average. Before doubtful measurements were set aside those were 25 of 29, 10 of 15 and, for three hosts, 6%. No formation energy was checked against a measurement. In r²SCAN+rVV10, and mostly in Mo and W dichalcogenides, a cell about twice as large moved formation energies and levels by 0.02 eV on average (under 1% of the mean energy or gap), though a shallow carrier's can move by 0.2. In that functional VASP repeated 49 formation energies to 0.02 eV on average (0.7% of their mean size), and 99 levels to under 0.01 eV (0.3% of the gap). In 59 cases from across this kind, a search with three times the starts found an HSE06 state that was over 0.1 eV lower (4% of a typical gap) at 10 of 195 charges, by up to 0.85 eV, though at none in a Mo or W dichalcogenide.", "definitions": "A defect counts as named while its guests stay near their sites and no other atom leaves its own by most of a bond. Other defects of the same atoms, such as swaps, weren't searched in full. Charge transition levels are thermodynamic, between the lowest shapes and spins found at each charge, and include the weakly screened energy of charging a sheet in vacuum. Of the band gaps, only the screened hybrid's and G₀W₀'s have that energy too, so a level just beyond another method's edge (a negative depth) can be inside a free sheet's gap. The screened hybrid's depths can be a few tenths of an eV too large, as its gap is mostly wider than G₀W₀'s and lacks spin–orbit coupling. A substrate or a dielectric would narrow the gap, and make donors and acceptors shallower. A carrier spreads over the cell if its mean weight on the outer half of the atoms is over 60% of that on all. A charge that is only such a carrier isn't counted, and a method that doesn't hold a charge has no value for its levels. A defect that is positive at mid-gap acts as a donor, and one that is negative as an acceptor, while a neutral one may still be a deep trap. There two charges are given where a level lies within 0.1 eV, and a neutral defect's spread carrier counts as given up. The screening length is 2π times the in-plane polarisability. One-electron levels are Kohn–Sham eigenvalues above that method's valence band, aligned by the far atoms with no charge correction. They're among the ten bands on either side of the last filled one, less those that spread over the cell. Without spin or spin–orbit coupling each holds two electrons. HSE06's solid reservoirs have r²SCAN+rVV10's cells, which are scaled to its own minimum unless they hold layers, chains or molecules. In a limit that is rich in one of the host's elements, the monolayer sets the other's, and no further compound is considered. A method in which the monolayer is unstable against its elements has no such limits. Heights count from the bent sheet, and nearest atoms are in Å from the defect's middle, with z along the normal. Moments are Hirshfeld's. A small v is a vacancy.", "notes": ["At the charge +2, r²SCAN+rVV10 didn't hold a further hole at the defect.", "At the charge -2, r²SCAN+rVV10 didn't hold a further electron at the defect."], "host_values": {"lattice_constants_Å": {"HSE06": [3.284, 4.583], "r²SCAN+rVV10": [3.288, 4.587], "rev-vdW-DF2": [3.309, 4.541]}, "bonds_in_HSE06_Å": {"P–P": [2.2, 2.23]}, "band_gap_eV": {"HSE06": 1.6, "screened hybrid": 2.15, "r²SCAN+rVV10": 1.03, "rev-vdW-DF2": 0.78, "r²SCAN+rVV10 with spin–orbit coupling": 1.03, "G₀W₀ from r²SCAN, on HSE06's structure": 2.18}, "valence_band_from_the_vacuum_eV": {"HSE06": -5.46, "screened hybrid": -5.76, "r²SCAN+rVV10": -5.2, "rev-vdW-DF2": -5.16, "r²SCAN+rVV10 with spin–orbit coupling": -5.2}, "static_screening_length_in_r²SCAN+rVV10_Å": 32.4}, "formation_energy_when_neutral_eV": {"from H₂ gas": {"HSE06": 1.06, "r²SCAN+rVV10": 0.96, "rev-vdW-DF2": 0.9}}, "energy_released_as_the_free_neutral_atom_joins_the_sheet_eV": {"HSE06": 1.21, "r²SCAN+rVV10": 1.37, "rev-vdW-DF2": 1.53}, "charge_with_the_Fermi_level_at_mid_gap": {"HSE06": "+1 or 0", "screened hybrid": "0", "r²SCAN+rVV10": "0", "rev-vdW-DF2": "0"}, "charges_stable_within_the_gap": {"HSE06": [1, 0, -1], "screened hybrid": [1, 0, -1]}, "charge_transition_levels": [{"transition": "(+1/0)", "from_the_vacuum_eV": {"HSE06": -4.74, "screened hybrid": -4.83, "r²SCAN+rVV10": -4.83, "rev-vdW-DF2": -4.93, "r²SCAN+rVV10 with spin–orbit coupling": -4.83}, "above_the_valence_band_eV": {"HSE06": 0.72, "screened hybrid": 0.93, "r²SCAN+rVV10": 0.37, "rev-vdW-DF2": 0.22, "r²SCAN+rVV10 with spin–orbit coupling": 0.37}, "below_the_conduction_band_eV": {"HSE06": 0.88, "screened hybrid": 1.22, "r²SCAN+rVV10": 0.67, "rev-vdW-DF2": 0.56, "r²SCAN+rVV10 with spin–orbit coupling": 0.67}}, {"transition": "(0/-1)", "from_the_vacuum_eV": {"HSE06": -4.04, "screened hybrid": -4.06, "r²SCAN+rVV10": -4.13, "rev-vdW-DF2": -4.3, "r²SCAN+rVV10 with spin–orbit coupling": -4.13}, "above_the_valence_band_eV": {"HSE06": 1.42, "screened hybrid": 1.69, "r²SCAN+rVV10": 1.07, "rev-vdW-DF2": 0.85, "r²SCAN+rVV10 with spin–orbit coupling": 1.07}, "below_the_conduction_band_eV": {"HSE06": 0.17, "screened hybrid": 0.46, "r²SCAN+rVV10": -0.04, "rev-vdW-DF2": -0.07, "r²SCAN+rVV10 with spin–orbit coupling": -0.04}}], "agreement_of_the_methods": "HSE06, r²SCAN+rVV10 and rev-vdW-DF2 agree on the sign of the formation energy from the elements, and span 0.16 eV, or 15% of the largest. HSE06, screened hybrid, r²SCAN+rVV10 and rev-vdW-DF2 agree on its charge at mid-gap, though a level lies close to there. From the vacuum, the 4 functionals' (+1/0) levels span 0.19 eV, or 12% of HSE06's gap. From the vacuum, the 4 functionals' (0/-1) levels span 0.26 eV, or 16% of HSE06's gap.", "states": [{"charge": 1, "method": "HSE06", "net_spin_μB": 0, "structure": "One H lies 0.93 Å beyond the sheet's outer plane of atoms, in line with a site of P on the sheet's far side along the normal, with 1 P at 1.41 Å.", "Bader_charges_e": ["H -0.44"], "one_electron_levels_in_the_gap_eV": {"HSE06": ["1.43: empty, 98% on P", "1.55: empty, 99% on P"], "r²SCAN+rVV10 with spin–orbit coupling": ["0.90 (×2): empty"]}, "charge_correction_eV": 0.62, "nearest_atoms": ["H 0.00 0.00 1.92", "P 0.00 0.83 0.78", "P 1.72 2.17 1.03", "P -1.72 2.17 1.03", "P 0.00 -0.27 -1.14", "P 1.64 -2.49 1.04", "P -1.64 -2.49 1.04"]}, {"charge": 0, "method": "HSE06", "net_spin_μB": 1, "structure": "One H lies 1.63 Å beyond the sheet's outer plane of atoms, in line with a site of P along the normal, with 1 P at 1.43 Å. Of the host's atoms, these have drawn apart: P–P from 2.23 to 2.84 Å.", "largest_moments_μB": ["P 0.45", "P 0.12", "P 0.05", "P 0.05", "P 0.05", "P 0.05"], "Bader_charges_e": ["H -0.45"], "one_electron_levels_in_the_gap_eV": {"HSE06": ["0.20: up, filled, 96% on P", "1.26: down, empty, 96% on P"], "r²SCAN+rVV10 with spin–orbit coupling": ["0.18: filled", "0.77: empty"]}, "nearest_atoms": ["H 0.00 0.00 2.67", "P 0.00 0.03 1.23", "P 1.71 1.45 1.18", "P -1.71 1.45 1.18", "P 3.27 -0.12 1.03", "P -3.27 -0.12 1.03"], "next_states_found": [{"higher_by_eV": {"HSE06": 0.18}, "net_spin_μB": 1, "structure": "One H lies 0.77 Å beyond the sheet's outer plane of atoms, in line with a site of P on the sheet's far side along the normal, with 1 P at 1.41 Å. The sheet bends by 0.2 Å across the cell."}]}, {"charge": -1, "method": "HSE06", "net_spin_μB": 0, "structure": "One H lies 1.81 Å beyond the sheet's outer plane of atoms, leaning from its nearest atom, with 1 P at 1.45 Å. Of the host's atoms, these have drawn apart: P–P from 2.23 to 3.04 Å. The sheet bends by 0.1 Å across the cell.", "Bader_charges_e": ["H -0.47"], "one_electron_levels_in_the_gap_eV": {"HSE06": ["0.88: filled, 97% on P"], "r²SCAN+rVV10 with spin–orbit coupling": ["0.66 (×2): filled"]}, "charge_correction_eV": 0.6, "nearest_atoms": ["H 0.00 0.00 2.96", "P 0.00 -0.40 1.57", "P 1.73 0.97 1.26", "P -1.73 0.97 1.26", "P 3.27 -0.61 1.11", "P -3.27 -0.61 1.11"], "next_states_found": [{"higher_by_eV": {"HSE06": 0.07}, "net_spin_μB": 0, "structure": "One H lies 0.63 Å beyond the sheet's outer plane of atoms, leaning from its nearest atom, with 1 P at 1.46 Å. Of the host's atoms, these have drawn apart: P–P from 2.20 to 2.71 Å. The sheet bends by 0.4 Å across the cell."}]}], "lowest_neutral_shapes_of_the_search": [{"method": "r²SCAN+rVV10, roughly, in the small cell", "above_the_lowest_eV": 0.0, "net_spin_μB": 1, "structure": "One H lies 1.66 Å beyond the sheet's outer plane of atoms, in line with a site of P along the normal, with 1 P at 1.43 Å. Of the host's atoms, these have drawn apart: P–P from 2.25 to 2.92 Å."}, {"method": "r²SCAN+rVV10, roughly, in the small cell", "above_the_lowest_eV": 0.1, "net_spin_μB": 1, "structure": "One H lies 0.78 Å beyond the sheet's outer plane of atoms, in line with a site of P on the sheet's far side along the normal, with 1 P at 1.41 Å."}, {"method": "r²SCAN+rVV10, roughly, in the small cell", "above_the_lowest_eV": 0.25, "net_spin_μB": 1, "structure": "One H lies 0.70 Å beyond the sheet's outer plane of atoms, leaning from its nearest atom, with 1 P at 1.46 Å."}, {"method": "r²SCAN+rVV10, roughly, in the small cell", "above_the_lowest_eV": 0.47, "net_spin_μB": 1, "structure": "One H lies 0.24 Å beyond the sheet's outer plane of atoms, bridging two atoms, with 2 P at 1.61 Å. Of the host's atoms, these have drawn apart: P–P from 2.21 to 3.21 Å."}], "run_times": ["r²SCAN+rVV10 single point in our DFT code (48 atoms): 12 s on 4 vCPUs (AMD EPYC).", "r²SCAN+rVV10 rough relaxations of the search, up to eight in turn, in our DFT code, 18 runs (49 atoms): 56 to 2,410 s each on 4 vCPUs (AMD EPYC, Intel Xeon).", "relaxations with a learned potential, and not DFT (49 atoms): 16 s on one shared H100.", "relaxations with the learned potential PET-MAD, and not DFT (49 atoms): 172 s on 16 vCPUs (AMD EPYC).", "r²SCAN+rVV10 single point in our DFT code, 5 runs (144 to 145 atoms): 41 to 143 s each on 16 vCPUs (AMD EPYC).", "r²SCAN+rVV10 relaxation in our DFT code, 11 runs (145 atoms): 141 to 822 s each on 16 vCPUs (AMD EPYC, Intel Xeon).", "HSE06 single point in our DFT code (144 atoms): 12 s on one H200.", "HSE06 relaxation in our DFT code, 4 runs (145 atoms): 14 to 23 s each on one H200.", "HSE06 relaxation in our DFT code, 3 runs (145 atoms): 16 to 24 s each on one H100.", "HSE06 relaxation in our DFT code, 3 runs (145 atoms): 452 to 1,195 s each on 16 vCPUs (AMD EPYC).", "HSE06 search for a lower electronic state in our DFT code, 3 runs (145 atoms): 33 to 44 s each on one H200.", "r²SCAN+rVV10 search for a lower electronic state in our DFT code, 3 runs (145 atoms): 138 to 314 s each on 16 vCPUs (AMD EPYC).", "screened hybrid single point in our DFT code (144 atoms): 36 s on one H200.", "screened hybrid single point with a search for a lower electronic state in our DFT code, 2 runs (145 atoms): 52 to 76 s each on one H200.", "rev-vdW-DF2 single point in our DFT code (144 atoms): 42 s on 16 vCPUs (AMD EPYC).", "rev-vdW-DF2 relaxation with a search for a lower electronic state in our DFT code, 3 runs (145 atoms): 143 to 220 s each on 16 vCPUs (AMD EPYC).", "r²SCAN+rVV10 spin–orbit single point in our DFT code (144 atoms): 17 s on one H200.", "r²SCAN+rVV10 spin–orbit single point with a search for a lower electronic state in our DFT code, 2 runs (145 atoms): 13 to 28 s each on one H200.", "screened hybrid single point with a search for a lower electronic state in our DFT code (145 atoms): 123 s on one H100.", "HSE06 search for a lower electronic state in our DFT code, in which at least one calculation stopped for want of memory (145 atoms): 4,197 s on 16 vCPUs (Intel Xeon).", "HSE06 search for a lower electronic state in our DFT code (145 atoms): 908 s on 60 vCPUs (AMD EPYC).", "r²SCAN+rVV10 spin–orbit single point with a search for a lower electronic state in our DFT code (145 atoms): 15 s on one H100."]}